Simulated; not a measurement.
{"formula": "La8FeGa2", "space_group": "C2/m", "property": "altermagnetism and spin splitting", "method": {"name": "r²SCAN", "program": "dft", "known_error": "Its classing of a given order agreed with a second analysis for all 137 antiferromagnets in our tests, so it is as sure as the calculated order and structure."}, "notes": ["These values belong to the calculated collinear order, which may well not be the real one, and another order would have others.", "The remaining notes are on the crystal's structure and ground state.", "r²SCAN puts the magnetic metals Cr, Fe and Co too low in energy beside many of their compounds, so one that has been made can seem unstable, most of all where that element is among its competing phases.", "r²SCAN can give a metal moments that are too large, or that the real one lacks, and can choose the wrong order."], "caution": "The crystal's structure or ground state is in some doubt; see the notes after the results.", "structure": {"cell": {"a": 20.417, "b": 5.134, "c": 6.994, "beta": 115.13}, "sites": [["La", "4i", 0.0899, 0, 0.7332], ["La", "4i", 0.1587, 0, 0.3594], ["La", "4i", 0.2914, 0, 0.8706], ["La", "4i", 0.4829, 0, 0.759], ["Fe", "2a", 0, 0, 0], ["Ga", "4i", 0.3187, 0, 0.3531]], "relaxed_in": "r²SCAN", "starting_structure": "a calculated one from the Alexandria database"}, "values": {"is_altermagnet": false, "largest_spin_moment_within_a_sphere_μB": 2.56}, "ground_state": {"method": "r²SCAN", "program": "dft", "energy_above_hull_meV_per_atom": 80, "magnetic_order": "antiferromagnetic", "kind_of_order_is_decided_in_this_method": false}, "notes_on_the_results": {"notes": ["In the calculated order, spins are parallel out to 8.68 Å, and opposed in all of the Fe–Fe pairs at 9.95 Å and in none at 10.27 Å. The real crystal's pattern can be another.", "It isn't an altermagnet, since a translation takes one spin's atoms to the other's, which makes the two spins' bands the same at every k-point. None of the orders that were searched is one.", "The remaining notes are on the crystal's structure and ground state.", "The magnetic order is undecided, since the lowest states are too close to rank with confidence."]}}